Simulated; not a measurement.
{"defect": "a vacancy of Ga", "place": "1.0 Å into the Al₀.₅Ga₀.₅N from interface 2, the N face, (000-1), of GaN against Al₀.₅Ga₀.₅N", "stack": "Al₀.₅Ga₀.₅N on GaN(0001)", "series": ["the Ga vacancy in a stack of Al₀.₅Ga₀.₅N on GaN(0001), by its depth at interface 2, the N face, (000-1), of GaN against Al₀.₅Ga₀.₅N"], "model": "The clean cell has 320 atoms and is 12.7 × 11.0 Å in the plane. It repeats 13 Å of GaN and 13 Å of Al₀.₅Ga₀.₅N, with no vacuum. The cell is a coherent (0001) superlattice of 13 Å of GaN and 13 Å of Al₀.₅Ga₀.₅N, with GaN's r²SCAN lattice constant in the plane (a = 3.184 Å). The Al₀.₅Ga₀.₅N is stretched by 1.3%. An alloy is ordered, so that each site's four neighbours have their sublattice's mean composition, and its band edges differ somewhat from a random one's. The stack has no carriers to screen its interfaces' polarisation charges, so each layer has a field, and there is no electron gas. It was built from the ideal lattices, and r²SCAN relaxed its atoms and its period.", "method": "Plane-wave PAW DFT in our DFT code, with waves that fade out about a cutoff of 510 eV and end at 561, the one k-point (¼, ¼, ¼) and 0.01 eV of Gaussian smearing. The meta-GGA r²SCAN and the screened hybrid HSE06 each relaxed all the atoms, at a fixed lattice. The learned potential PET-MAD, which knows no charge, relaxed 86 starts near this site and proposed 32 forms. Rough neutral single points, and then the relaxed states' orbitals, suggested which charges could be stable with the Fermi level between about -0.4 and 3.8 eV on HSE06's scale below. No charge past ±4 was tried, nor past ±2 in a cell that differs from the clean one only by an O atom or an added H. r²SCAN relaxed the likeliest forms, and some that were built by rule, with the charge +4, +3, +2, +1, 0, −1, −2 or −3. In each charge that it held, it also relaxed any new form among the lowest two that another learned potential found from those forms and 32 or more distortions. That search had two rounds, whose starts and forms are counted together, repeats included. The second had more and other distortions, and handed up to twice as many forms to r²SCAN. HSE06 relaxed the lowest of them and further starts, with the charge +4, +3, +2, +1, 0, −1, −2 or −3. Each charge's lowest state was then solved again, in every functional, with a free spin and a search for lower electronic states. A charge counts only if it stays at the defect. Its periodic images are removed by this study's own solution of Komsa and Pasquarello's model, with a Gaussian charge and a fitted dipole between layers of calculated permittivity, lined up at the far atoms. As a check, HSE06 relaxed each state again in a cell of twice the area, without that search. A layer's band edges are calculated apart, in the same functional on a k-mesh, and lined up by the potential at its inner atoms. They are the bulk material's, and lack a thin layer's confinement, though a monolayer's are those of the lone sheet. A crystal's have r²SCAN's shift from spin–orbit coupling, which nothing else has, and a glass's lie in the tails of its bands. No energy has vibrations or temperature.", "known_errors": "Against 10 measured levels of dangling bonds at Si and SiC under SiO₂, HSE06 was 0.58 eV off on average (28% of the gap). That failed our check, as it did no better between like cases than predicting no change. On Si its +1/0 levels were on average 0.31 eV too low (28%), and its 0/−1 levels 0.13 eV too high (12%). On SiC those of a C adatom over a second-layer C, which may not be the measured centre, were 2.01 eV too high (62%). Against 46 measured levels of main-group defects in bulk crystals, placed in the middle of such stacks' channels, HSE06 gave a value for 43, and was 0.13 eV off on average (7% of the gap). That missed our marks, but beat predicting no change between like cases. Against 24 measured levels of transition metals placed likewise, HSE06 was 0.18 eV off on average (13% of the gap). That passed our check. Against 7 measured valence offsets of heterojunctions, HSE06 was 0.12 eV off on average (23% of their size). That missed our marks, but beat predicting no change between like cases. HSE06's isotropic hyperfine couplings were a median of 22% from 9 measured ones. That missed our marks, but beat predicting no change between like cases. A 4×4 k-mesh moved r²SCAN's formation energies of seven defects by up to 0.03 eV (about 1%) in a stack on Si that is 12 Å wide, and a Si vacancy's by 0.18 eV (about 5%) in one of 11 Å. The search for forms had one round unless the method says two, and it can miss a lower one, above all in a glass. After one round, a harder search put some charge over 0.1 eV lower in r²SCAN in 18 of 70 random defects, by 0.55 eV on average (19% of those formation energies) and up to 1.3. After two, a third round did so in 8 of 50 others, by 0.47 eV on average (23% of those formation energies) and up to 1.0. A state with fewer than two unpaired electrons had our DFT code's light search for lower electronic states, and its standard one lowered none of 180 such states. In 139 defects, VASP's r²SCAN levels on the same structures differed by 0.02 eV on average (0.8% of the first layer's HSE06 gap).", "notes": ["In HSE06's charge +4, +3 and +2 a neighbouring N has moved into the vacant site and left its own, which makes another defect. So a level between such a charge and another joins two different defects.", "In charge +3 and +2 the atoms ended in different forms in HSE06 and r²SCAN, so part of their difference is one of structure.", "HSE06's charge +1 has opposed spins, and is a broken-symmetry state.", "At a level outside the gap of GaN, one of the two charges would in time give its carrier to those bands. It stays at the defect here, since this thin cell's gap is wider or its own atoms hold it."], "conventions": "Edges, levels and orbitals count from each functional's own valence edge of GaN, where that layer comes nearest to the defect. A formation energy has the Fermi level there, and exchanges atoms with α-Ga. A solid element has its r²SCAN structure, a dense k-mesh, and no spin unless it's Cr, Mn, Fe, Co or Ni. A hybrid's energy for a metal is a doubtful zero, as the program often warned there of an unstable state, and its search lowered Co and Ni by 0.1 to 0.3 eV an atom. Atoms keep their numbers in the clean stack. The near atoms' places count from the defect's centre, with z across the layers. Each is at its periodic image nearest that, so a bond may cross the cell's edge. An IAO charge is an atom's charge in our DFT code's intrinsic atomic orbitals. A distortion includes any shift of whole layers against each other, which so small a cell can exaggerate.", "the_site_in_the_clean_stack_in_HSE06": {"atoms": [{"atom": "Ga314", "bonds_angstrom": ["N 1.952", "N 1.959", "N 1.959", "N 1.967"], "bond_angles_degrees": [106.6, 108.7, 108.8, 108.8, 111.9, 111.9], "iao_charge": 0.85}], "distances_between_its_neighbours_angstrom": [3.14, 3.18, 3.18, 3.18, 3.25, 3.25]}, "band_edges_eV": {"HSE06": {"GaN": {"valence": 0.0, "conduction": 3.21}, "Al₀.₅Ga₀.₅N": {"valence": -0.36, "conduction": 3.79}}, "HISS": {"GaN": {"valence": 0.0, "conduction": 4.06}, "Al₀.₅Ga₀.₅N": {"valence": -0.41, "conduction": 4.65}}, "TASK": {"GaN": {"valence": 0.0, "conduction": 3.11}, "Al₀.₅Ga₀.₅N": {"valence": -0.38, "conduction": 3.79}}, "r²SCAN": {"GaN": {"valence": 0.0, "conduction": 2.36}, "Al₀.₅Ga₀.₅N": {"valence": -0.35, "conduction": 3.0}}, "G₀W₀ from HSE06, in the bulk crystal, on HSE06's scale, with no like correction to the defect's levels": {"known_error": "G₀W₀'s edges aren't shown to be better than the hybrids'. It has no vertex terms or vibrations, its gap of Si is 1.41 eV, or 26% over the 1.12 measured at room temperature, and a start from r²SCAN made seven crystals' gaps 6 to 15% narrower.", "GaN": {"valence": -0.8, "conduction": 3.11}, "Al₀.₅Ga₀.₅N": {"valence": -1.23, "conduction": 3.76}}}, "lowest held charges as the Fermi level rises through the gap of GaN": {"HSE06": ["+3", "0", "−1", "−2", "−3"], "HISS": ["+4", "+3", "+1", "0", "−1", "−2", "−3"], "TASK": ["0", "−1", "−2", "−3"], "r²SCAN": ["0", "−1", "−2", "−3"]}, "charge_transition_levels": [{"charges": "+4/+3", "eV": {"HSE06": -0.04, "HISS": 0.38, "TASK": -0.63, "r²SCAN": -0.58}, "against GaN": {"under the valence edge": ["HSE06", "TASK", "r²SCAN"], "in the gap": ["HISS"]}, "in_HSE06": {"both_charges_can_be_the_lowest": true, "mass_weighted_distortion_angstrom_root_u": 1.8, "from the edges of GaN, eV": {"over_valence": -0.04, "under_conduction": 3.25}, "from the edges of Al₀.₅Ga₀.₅N, eV": {"over_valence": 0.32, "under_conduction": 3.82}, "at the fixed atoms of charge +4": {"vertical_level_eV": 0.73, "relaxation_energy_eV": 0.77}, "at the fixed atoms of charge +3": {"vertical_level_eV": -0.58}, "eV in a cell of twice the area": -0.06}}, {"charges": "+3/+2", "eV": {"HSE06": 0.94, "HISS": 1.25, "TASK": 0.4, "r²SCAN": 0.28}, "against GaN": {"in the gap": ["HSE06", "HISS", "TASK", "r²SCAN"]}, "in_HSE06": {"both_charges_can_be_the_lowest": false, "mass_weighted_distortion_angstrom_root_u": 4.3, "note": "The two charges differ in their bonds, so the distortion and any relaxation energy include that rebonding, which may have a barrier.", "from the edges of GaN, eV": {"over_valence": 0.94, "under_conduction": 2.27}, "from the edges of Al₀.₅Ga₀.₅N, eV": {"over_valence": 1.31, "under_conduction": 2.84}, "at the fixed atoms of charge +3": {"vertical_level_eV": 2.09, "relaxation_energy_eV": 1.15}, "at the fixed atoms of charge +2": {"vertical_level_eV": -0.26, "relaxation_energy_eV": 1.21}, "eV in a cell of twice the area": 0.92}}, {"charges": "+3/0", "eV": {"HSE06": 0.62, "HISS": 0.86, "TASK": -0.12, "r²SCAN": -0.12}, "against GaN": {"in the gap": ["HSE06", "HISS"], "under the valence edge": ["TASK", "r²SCAN"]}, "in_HSE06": {"both_charges_can_be_the_lowest": true, "mass_weighted_distortion_angstrom_root_u": 11.2, "note": "The two charges differ in their bonds, so the distortion and any relaxation energy include that rebonding, which may have a barrier.", "from the edges of GaN, eV": {"over_valence": 0.62, "under_conduction": 2.59}, "from the edges of Al₀.₅Ga₀.₅N, eV": {"over_valence": 0.98, "under_conduction": 3.17}, "eV in a cell of twice the area": 0.58}}, {"charges": "+2/+1", "eV": {"HSE06": 0.3, "HISS": 0.02, "TASK": -0.68, "r²SCAN": -0.58}, "against GaN": {"in the gap": ["HSE06", "HISS"], "under the valence edge": ["TASK", "r²SCAN"]}, "in_HSE06": {"both_charges_can_be_the_lowest": false, "mass_weighted_distortion_angstrom_root_u": 10.8, "note": "The two charges differ in their bonds, so the distortion and any relaxation energy include that rebonding, which may have a barrier.", "from the edges of GaN, eV": {"over_valence": 0.3, "under_conduction": 2.91}, "from the edges of Al₀.₅Ga₀.₅N, eV": {"over_valence": 0.67, "under_conduction": 3.48}, "at the fixed atoms of charge +2": {"vertical_level_eV": 2.76, "relaxation_energy_eV": 2.45}, "eV in a cell of twice the area": 0.19}}, {"charges": "+1/0", "eV": {"HSE06": 0.61, "HISS": 1.32, "TASK": -0.08, "r²SCAN": -0.06}, "against GaN": {"in the gap": ["HSE06", "HISS"], "under the valence edge": ["TASK", "r²SCAN"]}, "in_HSE06": {"both_charges_can_be_the_lowest": false, "mass_weighted_distortion_angstrom_root_u": 1.3, "from the edges of GaN, eV": {"over_valence": 0.61, "under_conduction": 2.6}, "from the edges of Al₀.₅Ga₀.₅N, eV": {"over_valence": 0.98, "under_conduction": 3.17}, "at the fixed atoms of charge +1": {"vertical_level_eV": 0.99, "relaxation_energy_eV": 0.37}, "at the fixed atoms of charge 0": {"vertical_level_eV": 0.24, "relaxation_energy_eV": 0.37}, "eV in a cell of twice the area": 0.61}}, {"charges": "0/−1", "eV": {"HSE06": 1.28, "HISS": 1.53, "TASK": 0.72, "r²SCAN": 0.82}, "against GaN": {"in the gap": ["HSE06", "HISS", "TASK", "r²SCAN"]}, "in_HSE06": {"both_charges_can_be_the_lowest": true, "mass_weighted_distortion_angstrom_root_u": 1.8, "from the edges of GaN, eV": {"over_valence": 1.28, "under_conduction": 1.93}, "from the edges of Al₀.₅Ga₀.₅N, eV": {"over_valence": 1.64, "under_conduction": 2.5}, "at the fixed atoms of charge 0": {"vertical_level_eV": 1.93, "relaxation_energy_eV": 0.65}, "at the fixed atoms of charge −1": {"vertical_level_eV": 0.71, "relaxation_energy_eV": 0.57}, "eV in a cell of twice the area": 1.27}}, {"charges": "−1/−2", "eV": {"HSE06": 1.73, "HISS": 2.14, "TASK": 1.22, "r²SCAN": 1.27}, "against GaN": {"in the gap": ["HSE06", "HISS", "TASK", "r²SCAN"]}, "in_HSE06": {"both_charges_can_be_the_lowest": true, "mass_weighted_distortion_angstrom_root_u": 1.6, "from the edges of GaN, eV": {"over_valence": 1.73, "under_conduction": 1.49}, "from the edges of Al₀.₅Ga₀.₅N, eV": {"over_valence": 2.09, "under_conduction": 2.06}, "at the fixed atoms of charge −1": {"vertical_level_eV": 2.32, "relaxation_energy_eV": 0.6}, "at the fixed atoms of charge −2": {"vertical_level_eV": 1.2, "relaxation_energy_eV": 0.52}, "eV in a cell of twice the area": 1.77}}, {"charges": "−2/−3", "eV": {"HSE06": 2.08, "HISS": 2.53, "TASK": 1.55, "r²SCAN": 1.6}, "against GaN": {"in the gap": ["HSE06", "HISS", "TASK", "r²SCAN"]}, "in_HSE06": {"both_charges_can_be_the_lowest": true, "mass_weighted_distortion_angstrom_root_u": 1.5, "from the edges of GaN, eV": {"over_valence": 2.08, "under_conduction": 1.14}, "from the edges of Al₀.₅Ga₀.₅N, eV": {"over_valence": 2.44, "under_conduction": 1.71}, "at the fixed atoms of charge −2": {"vertical_level_eV": 2.85, "relaxation_energy_eV": 0.77}, "at the fixed atoms of charge −3": {"vertical_level_eV": 1.5, "relaxation_energy_eV": 0.57}, "eV in a cell of twice the area": 2.06}}], "U = E(q+1) + E(q−1) − 2E(q), in eV, by q": {"+3": {"HSE06": 0.98, "HISS": 0.87, "TASK": 1.03, "r²SCAN": 0.87}, "+2": {"HSE06": -0.64, "HISS": -1.23, "TASK": -1.08, "r²SCAN": -0.86}, "+1": {"HSE06": 0.31, "HISS": 1.3, "TASK": 0.61, "r²SCAN": 0.52}, "0": {"HSE06": 0.67, "HISS": 0.21, "TASK": 0.8, "r²SCAN": 0.88}, "−1": {"HSE06": 0.44, "HISS": 0.61, "TASK": 0.5, "r²SCAN": 0.45}, "−2": {"HSE06": 0.35, "HISS": 0.39, "TASK": 0.33, "r²SCAN": 0.33}}, "charge_states": [{"charge": "+4", "formation_energy_eV": {"HSE06": 6.04, "HISS": 5.16, "r²SCAN": 8.41}, "in_HSE06": {"net_spin_moment_mu_B": 1, "atoms": [{"atom": "N10", "bonds_angstrom": {"N290": 1.254, "Ga22": 2.035, "Ga18": 2.151}, "bond_angles_degrees": [107.6, 118.1, 119.7], "iao_charge": -0.34, "iao_charge_in_the_clean_stack": -0.86}, {"atom": "N294", "bonds_angstrom": {"N290": 1.408, "Al306": 2.009, "Al278": 2.057, "Ga320": 2.085}, "bond_angles_degrees": [98.8, 101.8, 104.9, 108.1, 119.5, 122.1], "iao_charge": -0.6, "iao_charge_in_the_clean_stack": -0.96}, {"atom": "N290", "bonds_angstrom": {"N10": 1.254, "N294": 1.408}, "bond_angles_degrees": [120.3], "iao_charge": 0.07, "iao_charge_in_the_clean_stack": -0.96}, {"atom": "N301", "bonds_angstrom": {"Al305": 1.887, "Al311": 1.895, "Ga285": 1.957}, "bond_angles_degrees": [112.9, 114.2, 120.7], "iao_charge": -0.68, "iao_charge_in_the_clean_stack": -0.96}, {"atom": "Ga29", "bonds_angstrom": {"N7": 1.873, "N45": 1.873, "N1": 1.876}, "bond_angles_degrees": [117.2, 117.3, 118.3], "iao_charge": 0.9, "iao_charge_in_the_clean_stack": 0.85}, {"atom": "Al274", "bonds_angstrom": {"N270": 1.842, "N262": 1.843, "N266": 1.843, "N226": 2.249}, "bond_angles_degrees": [91.4, 95.0, 95.1, 118.9, 119.0, 120.8], "iao_charge": 1.12, "iao_charge_in_the_clean_stack": 1.08}, {"atom": "Al310", "bonds_angstrom": {"N298": 1.816, "N6": 1.82, "N303": 1.825}, "bond_angles_degrees": [115.3, 115.8, 123.2], "iao_charge": 1.14, "iao_charge_in_the_clean_stack": 1.08}, {"atom": "Ga318", "bonds_angstrom": {"N297": 1.867, "N295": 1.87, "N14": 1.876}, "bond_angles_degrees": [114.8, 116.2, 122.5], "iao_charge": 0.92, "iao_charge_in_the_clean_stack": 0.85}], "distances_across_the_defect_angstrom": {"N10–N290": 1.25, "N294–N290": 1.41, "N10–N294": 2.31, "N290–N301": 2.94, "N10–N301": 3.36, "N294–N301": 3.41}, "new_bonds_angstrom": {"N10–N290": 1.25, "N226–Al274": 2.25, "N290–N294": 1.41}, "broken_bonds_angstrom": {"N10–Ga29": 2.91, "Al274–N290": 3.92, "N290–Al310": 3.08, "N290–Ga318": 3.8}, "largest_move_of_a_host_atom_angstrom": {"within 5 Å": 2.0, "beyond": 0.18}, "hirshfeld_spins": {"N301": 0.75}, "hyperfine_couplings_MHz": [{"atom": "N301", "isotope": "N-14", "isotropic": 28.3, "principal_values": [-10.8, -10.1, 105.7]}, {"atom": "Ga285", "isotope": "Ga-69", "isotropic": -94.2, "principal_values": [-99.6, -95.7, -87.3]}, {"atom": "Al305", "isotope": "Al-27", "isotropic": -32.2, "principal_values": [-33.8, -33.0, -29.6]}, {"atom": "Al311", "isotope": "Al-27", "isotropic": -30.9, "principal_values": [-32.7, -31.8, -28.3]}], "localised_orbitals": [{"eV": 0.57, "spin": "down", "filling": 0.0, "share_on_the_near_atoms": 0.84, "largest_shares": {"N301": 0.67}}, {"eV": 1.47, "spin": "up", "filling": 0.0, "share_on_the_near_atoms": 0.83, "largest_shares": {"N290": 0.33, "N10": 0.24, "N294": 0.07, "Ga29": 0.06}}, {"eV": 1.5, "spin": "down", "filling": 0.0, "share_on_the_near_atoms": 0.82, "largest_shares": {"N290": 0.31, "N10": 0.23, "N294": 0.07, "Ga29": 0.07}}], "included_correction_for_periodic_images_eV": 1.41, "near_atoms_angstrom": {"N290": [0.66, 0.14, 0.19], "N10": [0.48, 0.07, 1.43], "N294": [1.51, -0.77, -0.46], "N301": [-1.88, -1.08, -0.67], "Al278": [1.53, -0.85, -2.51], "N266": [-0.02, 0.01, -3.12], "Ga18": [0.04, 1.89, 2.49], "Ga320": [1.56, -2.79, 0.05], "Ga285": [-1.64, -0.92, -2.6], "Al311": [-1.62, -2.84, 0.0], "Al305": [-3.27, 0.01, 0.0], "Al306": [3.28, 0.05, 0.04], "Ga22": [1.76, -1.02, 2.57], "Ga29": [-1.88, -1.11, 2.65], "Ga318": [-1.92, 2.93, 0.07], "Al310": [1.94, 2.94, 0.11], "N14": [-1.58, 2.73, 1.9], "N1": [-3.19, -0.01, 1.89], "N298": [3.19, 1.83, -0.59], "N7": [-1.58, -2.8, 1.89], "N6": [1.64, 2.77, 1.9], "Al274": [-0.03, 1.85, -3.27], "N297": [-3.26, 1.81, -0.61], "N270": [-1.61, 2.79, -3.13], "N262": [1.57, 2.76, -3.19], "N45": [-1.59, -0.94, 4.5], "N303": [1.56, 4.58, -0.59], "N295": [-1.56, 4.61, -0.66], "N226": [0.01, 1.86, -5.52]}}, "change of HSE06's formation energy in a cell of twice the area, eV": 0.15, "higher_forms_without_the_electronic_search": {"HSE06": [{"eV_higher": 0.2, "net_spin_moment_mu_B": 1, "new_bonds_angstrom": {"N10–Al274": 2.03, "N10–N290": 1.33, "N10–Al310": 2.1, "N10–Ga318": 2.35, "N290–N294": 1.32}, "broken_bonds_angstrom": {"N10–Ga18": 3.45, "N10–Ga22": 4.54, "N10–Ga29": 4.76, "Al274–N290": 3.01, "N290–Al310": 2.69, "N290–Ga318": 3.26, "N294–Ga320": 2.38}}], "r²SCAN": [{"eV_higher": 0.11, "net_spin_moment_mu_B": 1, "new_bonds_angstrom": {"N10–Al274": 2.03, "N10–N290": 1.34, "N10–Al310": 2.09, "N10–Ga318": 2.34, "N290–N294": 1.34}, "broken_bonds_angstrom": {"N10–Ga18": 3.43, "N10–Ga22": 4.52, "N10–Ga29": 4.73, "Al274–N290": 3.02, "N290–Al310": 2.73, "N290–Ga318": 3.24, "N294–Ga320": 2.35}}, {"eV_higher": 0.17, "net_spin_moment_mu_B": 1, "new_bonds_angstrom": {"N10–N301": 1.27, "N294–N301": 1.42}, "broken_bonds_angstrom": {"N10–Ga18": 2.85, "Ga285–N301": 3.74, "N301–Al305": 3.87, "N301–Al311": 3.11}}]}}, {"charge": "+3", "formation_energy_eV": {"HSE06": 6.0, "HISS": 5.53, "r²SCAN": 7.82}, "in_HSE06": {"net_spin_moment_mu_B": 0, "atoms": [{"atom": "N10", "bonds_angstrom": {"N290": 1.254, "Ga22": 2.019, "Ga18": 2.111}, "bond_angles_degrees": [109.1, 117.3, 119.4], "iao_charge": -0.34, "iao_charge_in_the_clean_stack": -0.86}, {"atom": "N294", "bonds_angstrom": {"N290": 1.41, "Al306": 1.993, "Al278": 2.057, "Ga320": 2.084}, "bond_angles_degrees": [97.7, 101.0, 105.4, 108.9, 119.6, 122.8], "iao_charge": -0.6, "iao_charge_in_the_clean_stack": -0.96}, {"atom": "N290", "bonds_angstrom": {"N10": 1.254, "N294": 1.41}, "bond_angles_degrees": [120.1], "iao_charge": 0.1, "iao_charge_in_the_clean_stack": -0.96}, {"atom": "N301", "bonds_angstrom": {"Al305": 1.805, "Al311": 1.812, "Ga285": 1.873}, "bond_angles_degrees": [109.5, 110.8, 117.9], "iao_charge": -1.07, "iao_charge_in_the_clean_stack": -0.96}, {"atom": "Ga29", "bonds_angstrom": {"N7": 1.868, "N1": 1.871, "N45": 1.892}, "bond_angles_degrees": [116.1, 116.2, 119.2], "iao_charge": 0.91, "iao_charge_in_the_clean_stack": 0.85}, {"atom": "Al274", "bonds_angstrom": {"N266": 1.832, "N270": 1.841, "N262": 1.845, "N226": 2.309}, "bond_angles_degrees": [90.2, 93.8, 93.8, 118.7, 119.3, 121.4], "iao_charge": 1.12, "iao_charge_in_the_clean_stack": 1.08}, {"atom": "Al310", "bonds_angstrom": {"N298": 1.817, "N6": 1.821, "N303": 1.827}, "bond_angles_degrees": [114.9, 115.7, 123.0], "iao_charge": 1.13, "iao_charge_in_the_clean_stack": 1.08}, {"atom": "Ga318", "bonds_angstrom": {"N297": 1.862, "N295": 1.873, "N14": 1.881}, "bond_angles_degrees": [115.1, 115.3, 122.8], "iao_charge": 0.91, "iao_charge_in_the_clean_stack": 0.85}], "distances_across_the_defect_angstrom": {"N10–N290": 1.25, "N294–N290": 1.41, "N10–N294": 2.31, "N290–N301": 2.86, "N10–N301": 3.26, "N294–N301": 3.31}, "new_bonds_angstrom": {"N10–N290": 1.25, "N226–Al274": 2.31, "N290–N294": 1.41}, "broken_bonds_angstrom": {"N10–Ga29": 2.91, "Al274–N290": 3.88, "N290–Al310": 3.02, "N290–Ga318": 3.78}, "largest_move_of_a_host_atom_angstrom": {"within 5 Å": 1.98, "beyond": 0.16}, "localised_orbitals": [{"eV": -0.55, "spin": "both", "filling": 1.0, "share_on_the_near_atoms": 0.79, "largest_shares": {"N301": 0.63}}, {"eV": 1.88, "spin": "both", "filling": 0.0, "share_on_the_near_atoms": 0.82, "largest_shares": {"N290": 0.32, "N10": 0.23, "Ga29": 0.07, "N294": 0.07}}, {"eV": 2.4, "spin": "both", "filling": 0.0, "share_on_the_near_atoms": 0.57, "largest_shares": {"Ga318": 0.25, "Al310": 0.14, "N290": 0.07, "N295": 0.06}}], "included_correction_for_periodic_images_eV": 0.76, "near_atoms_angstrom": {"N290": [0.7, 0.18, 0.21], "N10": [0.5, 0.1, 1.45], "N294": [1.52, -0.75, -0.45], "N301": [-1.77, -1.02, -0.6], "Al278": [1.52, -0.85, -2.5], "Ga285": [-1.65, -0.93, -2.47], "Ga18": [0.05, 1.88, 2.48], "N266": [-0.02, 0.01, -3.12], "Ga320": [1.54, -2.78, 0.05], "Al305": [-3.18, -0.06, -0.04], "Al311": [-1.63, -2.74, -0.04], "Ga22": [1.76, -1.02, 2.57], "Al306": [3.28, 0.05, 0.05], "Ga29": [-1.87, -1.11, 2.62], "Ga318": [-1.93, 2.91, 0.06], "Al310": [1.93, 2.94, 0.11], "N14": [-1.58, 2.72, 1.9], "N1": [-3.2, -0.01, 1.89], "Al274": [-0.03, 1.84, -3.23], "N298": [3.19, 1.83, -0.58], "N7": [-1.59, -2.81, 1.89], "N6": [1.64, 2.78, 1.9], "N297": [-3.27, 1.8, -0.6], "N270": [-1.61, 2.79, -3.13], "N262": [1.56, 2.76, -3.18], "N45": [-1.59, -0.94, 4.48], "N303": [1.56, 4.58, -0.58], "N295": [-1.56, 4.6, -0.65], "N226": [0.01, 1.86, -5.54]}}, "change of HSE06's formation energy in a cell of twice the area, eV": 0.13, "higher_forms_without_the_electronic_search": {"HSE06": [{"eV_higher": 0.12, "net_spin_moment_mu_B": 0, "new_bonds_angstrom": {"N10–Al274": 2.02, "N10–N290": 1.34, "N10–Al310": 2.06, "N10–Ga318": 2.33, "N290–N294": 1.34}, "broken_bonds_angstrom": {"N10–Ga18": 3.43, "N10–Ga22": 4.52, "N10–Ga29": 4.73, "Al274–N290": 3.0, "N290–Al310": 2.69, "N290–Ga318": 3.23}}], "r²SCAN": [{"eV_higher": 0.03, "net_spin_moment_mu_B": 0, "new_bonds_angstrom": {"N10–N290": 1.27, "N230–Al278": 2.34, "Al274–N294": 2.05, "N290–N294": 1.44, "N294–Al310": 1.99, "N294–Ga318": 2.09}, "broken_bonds_angstrom": {"N10–Ga29": 2.86, "Al274–N290": 3.02, "Al278–N294": 4.1, "N290–Al310": 2.62, "N290–Ga318": 3.09, "N294–Al306": 3.73, "N294–Ga320": 5.06}}, {"eV_higher": 0.2, "net_spin_moment_mu_B": 0, "new_bonds_angstrom": {"N10–N290": 1.19, "N226–Al274": 2.31}, "broken_bonds_angstrom": {"Al274–N290": 4.06, "N290–Al310": 3.45, "N290–Ga318": 3.37}}, {"eV_higher": 0.24, "net_spin_moment_mu_B": 0, "new_bonds_angstrom": {"N10–N290": 1.58, "N10–N294": 1.58, "N10–N301": 1.63}, "broken_bonds_angstrom": {"N10–Ga18": 3.52, "N10–Ga22": 3.52, "N10–Ga29": 3.54}}, {"eV_higher": 0.37, "net_spin_moment_mu_B": 0, "new_bonds_angstrom": {"N10–N301": 1.19}, "broken_bonds_angstrom": {"Ga285–N301": 3.88, "N301–Al305": 3.46, "N301–Al311": 3.45}}]}}, {"charge": "+2", "formation_energy_eV": {"HSE06": 6.95, "HISS": 6.78, "r²SCAN": 8.11}, "in_HSE06": {"net_spin_moment_mu_B": 1, "atoms": [{"atom": "N10", "bonds_angstrom": {"N290": 1.42, "Ga22": 1.982, "Ga18": 2.03, "Ga29": 2.178}, "bond_angles_degrees": [99.2, 103.8, 106.5, 107.5, 110.1, 128.0], "iao_charge": -0.51, "iao_charge_in_the_clean_stack": -0.86}, {"atom": "N294", "bonds_angstrom": {"N290": 1.455, "Al306": 1.961, "Ga320": 2.055, "Al278": 2.06}, "bond_angles_degrees": [98.6, 99.9, 104.2, 108.9, 120.1, 123.6], "iao_charge": -0.61, "iao_charge_in_the_clean_stack": -0.96}, {"atom": "N290", "bonds_angstrom": {"N10": 1.42, "N294": 1.455}, "bond_angles_degrees": [119.2], "iao_charge": -0.06, "iao_charge_in_the_clean_stack": -0.96}, {"atom": "N301", "bonds_angstrom": {"Al305": 1.807, "Al311": 1.815, "Ga285": 1.863}, "bond_angles_degrees": [110.0, 111.4, 119.2], "iao_charge": -1.06, "iao_charge_in_the_clean_stack": -0.96}, {"atom": "Al274", "bonds_angstrom": {"N266": 1.83, "N270": 1.839, "N262": 1.843}, "bond_angles_degrees": [118.8, 119.4, 121.5], "iao_charge": 1.12, "iao_charge_in_the_clean_stack": 1.08}, {"atom": "Al310", "bonds_angstrom": {"N6": 1.818, "N298": 1.819, "N303": 1.845}, "bond_angles_degrees": [113.9, 116.3, 120.4], "iao_charge": 1.12, "iao_charge_in_the_clean_stack": 1.08}, {"atom": "Ga318", "bonds_angstrom": {"N297": 1.868, "N14": 1.876, "N295": 1.879}, "bond_angles_degrees": [115.3, 116.5, 121.2], "iao_charge": 0.91, "iao_charge_in_the_clean_stack": 0.85}], "distances_across_the_defect_angstrom": {"N10–N290": 1.42, "N294–N290": 1.46, "N10–N294": 2.48, "N290–N301": 2.87, "N10–N301": 3.22, "N294–N301": 3.3}, "new_bonds_angstrom": {"N10–N290": 1.42, "N290–N294": 1.46}, "broken_bonds_angstrom": {"Al274–N290": 3.9, "N290–Al310": 2.95, "N290–Ga318": 3.7}, "largest_move_of_a_host_atom_angstrom": {"within 5 Å": 1.97, "beyond": 0.15}, "hirshfeld_spins": {"N290": 0.59, "N294": 0.1, "N10": 0.09}, "hyperfine_couplings_MHz": [{"atom": "Ga29", "isotope": "Ga-69", "isotropic": 176.6, "principal_values": [162.2, 162.6, 205.1]}, {"atom": "N290", "isotope": "N-14", "isotropic": 52.9, "principal_values": [14.8, 15.1, 128.9]}, {"atom": "Ga22", "isotope": "Ga-69", "isotropic": 70.0, "principal_values": [62.8, 63.2, 83.9]}, {"atom": "Al306", "isotope": "Al-27", "isotropic": 44.9, "principal_values": [41.6, 42.1, 50.9]}], "localised_orbitals": [{"eV": -0.36, "spin": "up", "filling": 1.0, "share_on_the_near_atoms": 0.78, "largest_shares": {"N301": 0.36, "N10": 0.12, "N290": 0.11, "N294": 0.06}}, {"eV": -0.2, "spin": "down", "filling": 1.0, "share_on_the_near_atoms": 0.8, "largest_shares": {"N301": 0.63}}, {"eV": -0.06, "spin": "up", "filling": 1.0, "share_on_the_near_atoms": 0.83, "largest_shares": {"N301": 0.28, "N290": 0.25, "N10": 0.09, "N294": 0.07}}, {"eV": 2.61, "spin": "up", "filling": 0.0, "share_on_the_near_atoms": 0.52, "largest_shares": {"Ga318": 0.24, "Al310": 0.16, "N290": 0.07, "Al274": 0.06}}, {"eV": 2.64, "spin": "down", "filling": 0.0, "share_on_the_near_atoms": 0.56, "largest_shares": {"Ga318": 0.2, "Al310": 0.17, "N290": 0.11, "Al274": 0.05}}, {"eV": 2.68, "spin": "down", "filling": 0.0, "share_on_the_near_atoms": 0.82, "largest_shares": {"N290": 0.44, "N294": 0.08, "N10": 0.07}}], "included_correction_for_periodic_images_eV": 0.33, "near_atoms_angstrom": {"N290": [0.62, 0.21, 0.29], "N10": [0.25, -0.02, 1.64], "N294": [1.48, -0.75, -0.39], "N301": [-1.81, -1.05, -0.61], "Al278": [1.5, -0.85, -2.45], "Ga29": [-1.56, -0.96, 2.4], "Ga18": [0.06, 1.81, 2.5], "N266": [-0.03, 0.01, -3.12], "Ga285": [-1.67, -0.94, -2.46], "Ga320": [1.51, -2.75, 0.06], "Al305": [-3.2, -0.06, -0.03], "Al311": [-1.64, -2.76, -0.03], "Al306": [3.21, 0.04, 0.07], "Ga22": [1.71, -0.97, 2.58], "Al310": [1.88, 2.87, 0.13], "Ga318": [-1.92, 2.89, 0.08], "N14": [-1.56, 2.72, 1.92], "Al274": [-0.05, 1.83, -3.2], "N298": [3.19, 1.82, -0.58], "N6": [1.64, 2.76, 1.93], "N297": [-3.27, 1.8, -0.61], "N262": [1.55, 2.75, -3.18], "N270": [-1.62, 2.79, -3.13], "N303": [1.54, 4.54, -0.57], "N295": [-1.56, 4.58, -0.65]}}, "change of HSE06's formation energy in a cell of twice the area, eV": 0.11, "higher_forms_without_the_electronic_search": {"HSE06": [{"eV_higher": 0.08, "net_spin_moment_mu_B": 1, "new_bonds_angstrom": {"N10–Al274": 2.0, "N10–N290": 1.34, "N10–Al310": 2.06, "N10–Ga318": 2.34, "N290–N294": 1.33}, "broken_bonds_angstrom": {"N10–Ga18": 3.36, "N10–Ga22": 4.35, "N10–Ga29": 4.59, "Al274–N290": 2.97, "N290–Al310": 2.69, "N290–Ga318": 3.22, "N294–Ga320": 2.36}}], "r²SCAN": [{"eV_higher": 0.09, "net_spin_moment_mu_B": 1, "new_bonds_angstrom": {"N10–N290": 1.44, "N290–N294": 1.48}, "broken_bonds_angstrom": {"Al274–N290": 3.87, "N290–Al310": 2.95, "N290–Ga318": 3.67}}, {"eV_higher": 0.13, "net_spin_moment_mu_B": 1, "new_bonds_angstrom": {"N10–N290": 1.44, "N290–N301": 1.49}, "broken_bonds_angstrom": {"Al274–N290": 3.89, "N290–Al310": 3.72, "N290–Ga318": 3.0}}, {"eV_higher": 0.37, "net_spin_moment_mu_B": 1, "new_bonds_angstrom": {"N10–N290": 1.19}, "broken_bonds_angstrom": {"Al274–N290": 3.74, "N290–Al310": 3.3, "N290–Ga318": 3.19}}]}}, {"charge": "+1", "formation_energy_eV": {"HSE06": 7.25, "HISS": 6.8, "r²SCAN": 7.53}, "in_HSE06": {"net_spin_moment_mu_B": 0, "atoms": [{"atom": "N10", "bonds_angstrom": {"Ga18": 1.94, "Ga29": 1.941, "Ga22": 1.941}, "bond_angles_degrees": [115.4, 116.2, 116.4], "iao_charge": -0.58, "iao_charge_in_the_clean_stack": -0.86}, {"atom": "N294", "bonds_angstrom": {"Al306": 1.898, "Al278": 1.902, "Ga320": 1.946}, "bond_angles_degrees": [113.6, 116.6, 117.5], "iao_charge": -0.68, "iao_charge_in_the_clean_stack": -0.96}, {"atom": "N290", "bonds_angstrom": {"Al310": 1.898, "Al274": 1.904, "Ga318": 1.946}, "bond_angles_degrees": [113.6, 116.6, 117.6], "iao_charge": -0.68, "iao_charge_in_the_clean_stack": -0.96}, {"atom": "N301", "bonds_angstrom": {"Al311": 1.901, "Al305": 1.901, "Ga285": 1.955}, "bond_angles_degrees": [113.6, 113.7, 120.8], "iao_charge": -0.68, "iao_charge_in_the_clean_stack": -0.96}], "distances_across_the_defect_angstrom": {"N10–N301": 3.55, "N10–N290": 3.58, "N10–N294": 3.58, "N294–N290": 3.61, "N294–N301": 3.7, "N290–N301": 3.71}, "largest_move_of_a_host_atom_angstrom": {"within 5 Å": 0.28, "beyond": 0.03}, "hirshfeld_spins": {"N10": 0.75, "N294": 0.75, "N301": -0.75, "N290": -0.74}, "localised_orbitals": [{"eV": 1.18, "spin": "down", "filling": 0.0, "share_on_the_near_atoms": 0.81, "largest_shares": {"N294": 0.39, "N10": 0.3}}, {"eV": 1.19, "spin": "up", "filling": 0.0, "share_on_the_near_atoms": 0.82, "largest_shares": {"N290": 0.35, "N301": 0.34}}, {"eV": 1.59, "spin": "up", "filling": 0.0, "share_on_the_near_atoms": 0.83, "largest_shares": {"N301": 0.37, "N290": 0.36}}], "included_correction_for_periodic_images_eV": 0.1, "near_atoms_angstrom": {"N10": [-0.01, 0.0, 2.19], "N290": [0.04, 2.1, -0.7], "N294": [1.84, -1.02, -0.71], "N301": [-1.86, -1.08, -0.64], "N266": [0.02, 0.01, -3.07], "Ga285": [-1.61, -0.93, -2.58], "Al274": [0.0, 1.85, -2.59], "Al278": [1.6, -0.93, -2.59], "Ga22": [1.64, -0.95, 2.58], "Ga29": [-1.66, -0.96, 2.57], "Ga18": [0.0, 1.9, 2.59], "Ga318": [-1.64, 2.77, 0.02], "Ga320": [1.59, -2.81, 0.02], "Al306": [3.23, 0.03, 0.03], "Al310": [1.65, 2.79, 0.03], "Al305": [-3.26, 0.03, 0.03], "Al311": [-1.61, -2.84, 0.03]}}, "change of HSE06's formation energy in a cell of twice the area, eV": 0.0, "higher_forms_without_the_electronic_search": {"r²SCAN": [{"eV_higher": 0.84, "net_spin_moment_mu_B": 0, "new_bonds_angstrom": {"N10–Al274": 1.98, "N10–N290": 1.39, "N10–Al310": 2.04, "N10–Ga318": 2.26, "N290–N294": 1.39}, "broken_bonds_angstrom": {"N10–Ga18": 3.3, "N10–Ga22": 4.21, "N10–Ga29": 4.42, "Al274–N290": 2.96, "N290–Al310": 2.81, "N290–Ga318": 3.14}}, {"eV_higher": 1.13, "net_spin_moment_mu_B": 0, "new_bonds_angstrom": {"N10–N290": 1.58, "N10–N294": 1.58, "N10–N301": 1.65}, "broken_bonds_angstrom": {"N10–Ga18": 3.24, "N10–Ga22": 3.24, "N10–Ga29": 3.27}}, {"eV_higher": 1.37, "net_spin_moment_mu_B": 0, "new_bonds_angstrom": {"N10–N290": 1.19}, "broken_bonds_angstrom": {"Al274–N290": 3.58, "N290–Al310": 3.24, "N290–Ga318": 3.08}}, {"eV_higher": 1.52, "net_spin_moment_mu_B": 0}, {"eV_higher": 1.86, "net_spin_moment_mu_B": 0, "new_bonds_angstrom": {"N10–N290": 1.5, "N290–N294": 1.58}, "broken_bonds_angstrom": {"Al274–N290": 3.7, "N290–Ga318": 3.6}}, {"eV_higher": 3.43, "net_spin_moment_mu_B": 4, "new_bonds_angstrom": {"N10–N290": 1.46, "N10–N294": 1.45}, "broken_bonds_angstrom": {"N10–Ga18": 3.08, "N10–Ga22": 3.05, "N10–Ga29": 3.59}}]}}, {"charge": "0", "formation_energy_eV": {"HSE06": 7.86, "HISS": 8.12, "r²SCAN": 7.46}, "in_HSE06": {"net_spin_moment_mu_B": 3, "atoms": [{"atom": "N10", "bonds_angstrom": {"Ga22": 1.917, "Ga18": 1.918, "Ga29": 1.919}, "bond_angles_degrees": [114.8, 115.4, 115.4], "iao_charge": -0.66, "iao_charge_in_the_clean_stack": -0.86}, {"atom": "N294", "bonds_angstrom": {"Al306": 1.873, "Al278": 1.876, "Ga320": 1.922}, "bond_angles_degrees": [112.6, 115.7, 116.6], "iao_charge": -0.78, "iao_charge_in_the_clean_stack": -0.96}, {"atom": "N290", "bonds_angstrom": {"Al310": 1.875, "Al274": 1.877, "Ga318": 1.922}, "bond_angles_degrees": [112.7, 115.8, 116.7], "iao_charge": -0.77, "iao_charge_in_the_clean_stack": -0.96}, {"atom": "N301", "bonds_angstrom": {"Al305": 1.881, "Al311": 1.882, "Ga285": 1.93}, "bond_angles_degrees": [112.9, 112.9, 120.2], "iao_charge": -0.76, "iao_charge_in_the_clean_stack": -0.96}], "distances_across_the_defect_angstrom": {"N10–N301": 3.46, "N10–N294": 3.47, "N10–N290": 3.48, "N294–N290": 3.51, "N294–N301": 3.61, "N290–N301": 3.62}, "largest_move_of_a_host_atom_angstrom": {"within 5 Å": 0.23, "beyond": 0.02}, "hirshfeld_spins": {"N301": 0.62, "N10": 0.61, "N290": 0.59, "N294": 0.58}, "hyperfine_couplings_MHz": [{"atom": "N10", "isotope": "N-14", "isotropic": 13.1, "principal_values": [2.5, 2.5, 34.3]}, {"atom": "N301", "isotope": "N-14", "isotropic": 10.5, "principal_values": [-0.4, -0.3, 32.1]}, {"atom": "N290", "isotope": "N-14", "isotropic": 10.7, "principal_values": [0.3, 0.5, 31.5]}, {"atom": "N294", "isotope": "N-14", "isotropic": 10.8, "principal_values": [0.5, 0.7, 31.2]}], "localised_orbitals": [{"eV": 0.41, "spin": "down", "filling": 1.0, "share_on_the_near_atoms": 0.78, "largest_shares": {"N294": 0.18, "N290": 0.17, "N10": 0.17, "N301": 0.15}}, {"eV": 1.69, "spin": "down", "filling": 0.0, "share_on_the_near_atoms": 0.84, "largest_shares": {"N301": 0.32, "N294": 0.19, "N290": 0.18, "N10": 0.05}}, {"eV": 1.75, "spin": "down", "filling": 0.0, "share_on_the_near_atoms": 0.83, "largest_shares": {"N290": 0.34, "N294": 0.3, "N301": 0.06}}, {"eV": 1.85, "spin": "down", "filling": 0.0, "share_on_the_near_atoms": 0.82, "largest_shares": {"N10": 0.47, "N301": 0.2}}], "included_correction_for_periodic_images_eV": 0.0, "near_atoms_angstrom": {"N10": [0.0, 0.0, 2.12], "N294": [1.79, -1.0, -0.68], "N290": [0.03, 2.05, -0.68], "N301": [-1.82, -1.06, -0.62], "N266": [0.02, 0.01, -3.09], "Al278": [1.58, -0.92, -2.54], "Al274": [0.0, 1.83, -2.55], "Ga285": [-1.6, -0.92, -2.54], "Ga29": [-1.63, -0.94, 2.54], "Ga18": [0.0, 1.86, 2.56], "Ga22": [1.62, -0.93, 2.56], "Ga318": [-1.61, 2.75, 0.01], "Ga320": [1.58, -2.78, 0.01], "Al306": [3.2, 0.02, 0.03], "Al310": [1.62, 2.76, 0.03], "Al305": [-3.23, 0.02, 0.02], "Al311": [-1.6, -2.81, 0.02]}}, "change of HSE06's formation energy in a cell of twice the area, eV": 0.0, "higher_forms_without_the_electronic_search": {"HSE06": [{"eV_higher": 0.07, "net_spin_moment_mu_B": 1}], "r²SCAN": [{"eV_higher": 0.14, "net_spin_moment_mu_B": 1}, {"eV_higher": 2.53, "net_spin_moment_mu_B": 1, "new_bonds_angstrom": {"N10–N290": 1.46, "N290–N301": 1.49}, "broken_bonds_angstrom": {"Al274–N290": 3.4, "N290–Al310": 3.49, "N290–Ga318": 2.83}}]}}, {"charge": "−1", "formation_energy_eV": {"HSE06": 9.14, "HISS": 9.65, "r²SCAN": 8.28}, "in_HSE06": {"net_spin_moment_mu_B": 2, "atoms": [{"atom": "N10", "bonds_angstrom": {"Ga22": 1.921, "Ga18": 1.923, "Ga29": 1.924}, "bond_angles_degrees": [116.3, 117.1, 117.2], "iao_charge": -0.59, "iao_charge_in_the_clean_stack": -0.86}, {"atom": "N294", "bonds_angstrom": {"Al306": 1.882, "Al278": 1.889, "Ga320": 1.933}, "bond_angles_degrees": [113.3, 116.6, 118.9], "iao_charge": -0.69, "iao_charge_in_the_clean_stack": -0.96}, {"atom": "N290", "bonds_angstrom": {"Al310": 1.806, "Al274": 1.816, "Ga318": 1.868}, "bond_angles_degrees": [110.3, 114.9, 116.1], "iao_charge": -1.03, "iao_charge_in_the_clean_stack": -0.96}, {"atom": "N301", "bonds_angstrom": {"Al311": 1.81, "Al305": 1.817, "Ga285": 1.872}, "bond_angles_degrees": [110.3, 111.2, 119.8], "iao_charge": -1.04, "iao_charge_in_the_clean_stack": -0.96}], "distances_across_the_defect_angstrom": {"N10–N301": 3.44, "N10–N290": 3.48, "N294–N290": 3.51, "N290–N301": 3.56, "N10–N294": 3.58, "N294–N301": 3.62}, "largest_move_of_a_host_atom_angstrom": {"within 5 Å": 0.26, "beyond": 0.03}, "hirshfeld_spins": {"N10": 0.73, "N294": 0.72}, "hyperfine_couplings_MHz": [{"atom": "N10", "isotope": "N-14", "isotropic": 18.9, "principal_values": [-0.3, -0.1, 57.2]}, {"atom": "N294", "isotope": "N-14", "isotropic": 15.6, "principal_values": [-3.3, -3.1, 53.3]}, {"atom": "N290", "isotope": "N-14", "isotropic": 3.8, "principal_values": [1.7, 1.9, 7.8]}, {"atom": "N301", "isotope": "N-14", "isotropic": 3.0, "principal_values": [1.3, 1.5, 6.3]}], "localised_orbitals": [{"eV": 0.39, "spin": "up", "filling": 1.0, "share_on_the_near_atoms": 0.75, "largest_shares": {"N290": 0.32, "N301": 0.29}}, {"eV": 0.41, "spin": "down", "filling": 1.0, "share_on_the_near_atoms": 0.75, "largest_shares": {"N301": 0.29, "N290": 0.26, "N10": 0.05, "N294": 0.04}}, {"eV": 0.71, "spin": "up", "filling": 1.0, "share_on_the_near_atoms": 0.8, "largest_shares": {"N301": 0.36, "N290": 0.32}}, {"eV": 0.99, "spin": "down", "filling": 1.0, "share_on_the_near_atoms": 0.81, "largest_shares": {"N290": 0.36, "N301": 0.34}}, {"eV": 2.15, "spin": "down", "filling": 0.0, "share_on_the_near_atoms": 0.82, "largest_shares": {"N294": 0.34, "N10": 0.28, "N290": 0.06}}, {"eV": 2.43, "spin": "down", "filling": 0.0, "share_on_the_near_atoms": 0.82, "largest_shares": {"N10": 0.39, "N294": 0.34}}], "included_correction_for_periodic_images_eV": 0.1, "near_atoms_angstrom": {"N290": [0.06, 2.0, -0.65], "N301": [-1.78, -1.04, -0.57], "N10": [0.0, 0.0, 2.2], "N294": [1.84, -1.02, -0.7], "Ga285": [-1.6, -0.93, -2.43], "Al274": [0.01, 1.83, -2.46], "N266": [0.02, 0.01, -3.09], "Ga318": [-1.55, 2.71, -0.02], "Al278": [1.58, -0.91, -2.57], "Ga29": [-1.65, -0.95, 2.51], "Ga18": [0.0, 1.89, 2.54], "Al305": [-3.17, -0.02, -0.01], "Al310": [1.56, 2.76, 0.0], "Ga22": [1.63, -0.94, 2.57], "Al311": [-1.62, -2.75, 0.0], "Ga320": [1.56, -2.8, 0.01], "Al306": [3.21, 0.04, 0.03]}}, "change of HSE06's formation energy in a cell of twice the area, eV": -0.01, "higher_forms_without_the_electronic_search": {"r²SCAN": [{"eV_higher": 0.69, "net_spin_moment_mu_B": 0}]}}, {"charge": "−2", "formation_energy_eV": {"HSE06": 10.87, "HISS": 11.8, "r²SCAN": 9.55}, "in_HSE06": {"net_spin_moment_mu_B": 1, "atoms": [{"atom": "N10", "bonds_angstrom": {"Ga22": 1.841, "Ga18": 1.85, "Ga29": 1.851}, "bond_angles_degrees": [115.4, 115.6, 116.0], "iao_charge": -0.91, "iao_charge_in_the_clean_stack": -0.86}, {"atom": "N294", "bonds_angstrom": {"Al306": 1.882, "Al278": 1.884, "Ga320": 1.932}, "bond_angles_degrees": [114.2, 117.5, 118.3], "iao_charge": -0.68, "iao_charge_in_the_clean_stack": -0.96}, {"atom": "N290", "bonds_angstrom": {"Al274": 1.795, "Al310": 1.798, "Ga318": 1.858}, "bond_angles_degrees": [112.1, 116.0, 117.0], "iao_charge": -1.05, "iao_charge_in_the_clean_stack": -0.96}, {"atom": "N301", "bonds_angstrom": {"Al311": 1.803, "Al305": 1.808, "Ga285": 1.851}, "bond_angles_degrees": [112.0, 112.9, 119.8], "iao_charge": -1.05, "iao_charge_in_the_clean_stack": -0.96}], "distances_across_the_defect_angstrom": {"N10–N301": 3.46, "N10–N290": 3.5, "N10–N294": 3.52, "N294–N290": 3.56, "N290–N301": 3.63, "N294–N301": 3.66}, "largest_move_of_a_host_atom_angstrom": {"within 5 Å": 0.26, "beyond": 0.08}, "hirshfeld_spins": {"N294": 0.73}, "hyperfine_couplings_MHz": [{"atom": "N294", "isotope": "N-14", "isotropic": 31.9, "principal_values": [-6.5, -5.9, 108.2]}, {"atom": "Ga320", "isotope": "Ga-69", "isotropic": -103.7, "principal_values": [-105.4, -104.6, -101.1]}, {"atom": "Al306", "isotope": "Al-27", "isotropic": -30.6, "principal_values": [-32.1, -31.4, -28.4]}, {"atom": "Al278", "isotope": "Al-27", "isotropic": -28.8, "principal_values": [-30.2, -29.8, -26.2]}], "localised_orbitals": [{"eV": 1.21, "spin": "up", "filling": 1.0, "share_on_the_near_atoms": 0.81, "largest_shares": {"N290": 0.4, "N301": 0.28}}, {"eV": 1.29, "spin": "down", "filling": 1.0, "share_on_the_near_atoms": 0.81, "largest_shares": {"N290": 0.34, "N301": 0.34}}, {"eV": 1.31, "spin": "up", "filling": 1.0, "share_on_the_near_atoms": 0.78, "largest_shares": {"N10": 0.43, "N301": 0.19, "N290": 0.07}}, {"eV": 1.39, "spin": "down", "filling": 1.0, "share_on_the_near_atoms": 0.79, "largest_shares": {"N10": 0.44, "N301": 0.13, "N290": 0.13}}, {"eV": 2.63, "spin": "down", "filling": 0.0, "share_on_the_near_atoms": 0.83, "largest_shares": {"N294": 0.68}}], "included_correction_for_periodic_images_eV": 0.38, "near_atoms_angstrom": {"N10": [0.02, -0.01, 2.14], "N290": [0.06, 2.05, -0.69], "N301": [-1.81, -1.06, -0.61], "N294": [1.84, -1.03, -0.7], "Ga285": [-1.61, -0.93, -2.44], "Al274": [0.0, 1.84, -2.47], "Ga29": [-1.56, -0.91, 2.49], "Ga18": [0.0, 1.8, 2.52], "N266": [0.02, 0.02, -3.1], "Ga318": [-1.55, 2.71, -0.01], "Ga22": [1.57, -0.91, 2.56], "Al278": [1.57, -0.91, -2.56], "Al310": [1.56, 2.76, 0.01], "Al305": [-3.17, -0.03, 0.0], "Al311": [-1.63, -2.75, 0.0], "Ga320": [1.56, -2.79, 0.03], "Al306": [3.2, 0.04, 0.05]}}, "change of HSE06's formation energy in a cell of twice the area, eV": 0.03}, {"charge": "−3", "formation_energy_eV": {"HSE06": 12.95, "HISS": 14.33, "r²SCAN": 11.15}, "in_HSE06": {"net_spin_moment_mu_B": 0, "atoms": [{"atom": "N10", "bonds_angstrom": {"Ga22": 1.837, "Ga18": 1.838, "Ga29": 1.838}, "bond_angles_degrees": [117.4, 117.8, 118.0], "iao_charge": -0.92, "iao_charge_in_the_clean_stack": -0.86}, {"atom": "N294", "bonds_angstrom": {"Al278": 1.79, "Al306": 1.793, "Ga320": 1.846}, "bond_angles_degrees": [113.1, 116.5, 117.4], "iao_charge": -1.06, "iao_charge_in_the_clean_stack": -0.96}, {"atom": "N290", "bonds_angstrom": {"Al274": 1.791, "Al310": 1.794, "Ga318": 1.845}, "bond_angles_degrees": [113.1, 116.5, 117.2], "iao_charge": -1.06, "iao_charge_in_the_clean_stack": -0.96}, {"atom": "N301", "bonds_angstrom": {"Al305": 1.799, "Al311": 1.8, "Ga285": 1.848}, "bond_angles_degrees": [112.6, 112.6, 121.0], "iao_charge": -1.06, "iao_charge_in_the_clean_stack": -0.96}], "distances_across_the_defect_angstrom": {"N10–N301": 3.53, "N294–N290": 3.55, "N10–N294": 3.58, "N10–N290": 3.58, "N294–N301": 3.64, "N290–N301": 3.65}, "largest_move_of_a_host_atom_angstrom": {"within 5 Å": 0.29, "beyond": 0.13}, "localised_orbitals": [{"eV": 0.92, "spin": "both", "filling": 1.0, "share_on_the_near_atoms": 0.72, "largest_shares": {"N294": 0.16, "N301": 0.16, "N10": 0.15, "N290": 0.15}}, {"eV": 1.61, "spin": "both", "filling": 1.0, "share_on_the_near_atoms": 0.81, "largest_shares": {"N301": 0.29, "N294": 0.15, "N290": 0.14, "N10": 0.13}}, {"eV": 1.69, "spin": "both", "filling": 1.0, "share_on_the_near_atoms": 0.79, "largest_shares": {"N10": 0.34, "N290": 0.21, "N301": 0.13}}, {"eV": 1.72, "spin": "both", "filling": 1.0, "share_on_the_near_atoms": 0.8, "largest_shares": {"N294": 0.37, "N290": 0.18, "N301": 0.11}}], "included_correction_for_periodic_images_eV": 0.86, "near_atoms_angstrom": {"N294": [1.81, -1.01, -0.68], "N290": [0.04, 2.07, -0.68], "N301": [-1.83, -1.06, -0.6], "N10": [0.0, 0.0, 2.23], "Ga285": [-1.59, -0.92, -2.43], "Al274": [0.0, 1.83, -2.46], "Al278": [1.59, -0.92, -2.46], "Ga29": [-1.58, -0.91, 2.5], "N266": [0.03, 0.01, -3.1], "Ga18": [0.0, 1.81, 2.52], "Ga22": [1.57, -0.91, 2.52], "Ga318": [-1.55, 2.72, -0.01], "Ga320": [1.58, -2.71, -0.01], "Al306": [3.15, -0.02, 0.0], "Al310": [1.56, 2.74, 0.0], "Al305": [-3.17, -0.03, 0.0], "Al311": [-1.61, -2.74, 0.0]}}, "change of HSE06's formation energy in a cell of twice the area, eV": 0.02}], "agreement_of_the_functionals": {"formation_energies_of_one_sign": "8 of 8"}, "run_times": ["r²SCAN relaxation in our DFT code (320 atoms): 85 s on 16 vCPUs (AMD EPYC).", "search of the defect's forms with the learned potential PET-MAD, 2 runs (319 atoms): 258 to 317 s each on 16 vCPUs (Intel Xeon).", "r²SCAN single point with a search for lower states in our DFT code (320 atoms): 108 s on 32 vCPUs (AMD EPYC).", "r²SCAN rough single points on the proposed forms in our DFT code, 6 runs (319 atoms): 182 to 304 s each on 16 vCPUs (AMD EPYC, AMD EPYC 9755).", "r²SCAN relaxation in our DFT code, 53 runs (319 to 320 atoms): 12 to 57 s each on one H100.", "relaxations with a learned potential, and not DFT, 16 runs (319 atoms): 9 to 21 s each on one shared H100.", "r²SCAN single point with a search for lower states in our DFT code, 11 runs (319 atoms): 19 to 41 s each on one H100.", "HSE06 relaxation in our DFT code (320 atoms): 271 s on 32 vCPUs (AMD EPYC).", "HSE06 single point with a search for lower states in our DFT code (320 atoms): 49 s on one H200.", "HSE06 relaxation in our DFT code, 20 runs (319 to 639 atoms): 18 to 155 s each on one H100.", "HSE06 single point with a search for lower states in our DFT code, 21 runs (319 atoms): 51 to 319 s each on one H100.", "HISS single point with a search for lower states in our DFT code, 8 runs (319 atoms): 66 to 257 s each on one H100.", "HISS single point with a search for lower states in our DFT code (320 atoms): 75 s on one H200.", "TASK single point with a search for lower states in our DFT code, 8 runs (319 atoms): 15 to 59 s each on one H100.", "TASK single point with a search for lower states in our DFT code (320 atoms): 121 s on 32 vCPUs (AMD EPYC).", "HSE06 relaxation in our DFT code (640 atoms): 41 s on one H200."]}